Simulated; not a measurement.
{"formula": "Cs6I5", "space_group": "C2/m", "property": "electric field gradients and quadrupole couplings", "method": {"name": "r²SCAN+rVV10", "program": "dft", "known_error": "In our tests on 74 crystals, none a known magnet or with a U, 83 quadrupole couplings lay typically 10% from the measured ones, but small ones can be far off, and in four salts with nearly degenerate d orbitals Fe's Mössbauer splittings were mostly 1.6 to 3 times too large."}, "notes": ["The gradients are for atoms at rest. Vzz is the tensor's principal value of largest size. A coupling is the size of eQVzz/h, for the isotope's tabulated quadrupole moment Q (Stone, IAEA, INDC(NDS)-0833, 2021). A site's number counts its element's sites in the structure's order.", "Spin–orbit coupling is left out, which can move the gradients at and beside I. In our tests it moved some heavy elements' by next to nothing, and Bi's in Bi₂Se₃ by over half.", "The gradients are those of the magnetic state, whose order, uneven filling of the orbitals or slight distortion can give a site a gradient or an asymmetry that the structure's symmetry forbids. Where it makes a site's atoms differ, the largest is given. An NQR line leaves out the hyperfine field of that order, which would split it.", "The remaining notes are on the crystal's structure and ground state.", "r²SCAN+rVV10 can choose the wrong magnetic order, or give one to a crystal that really has none."], "caution": "Some of these results are doubtful; see the notes after them.", "values": {"sites": {"Cs1": {"Vzz_1e21_V_per_m2": 2.64, "asymmetry": 0.13, "isotope": "133Cs", "quadrupole_coupling_size_MHz": 0.219, "highest_NQR_line_MHz": 0.047}, "Cs2": {"Vzz_1e21_V_per_m2": 2.58, "asymmetry": 0.11, "isotope": "133Cs", "quadrupole_coupling_size_MHz": 0.214, "highest_NQR_line_MHz": 0.046}, "I1": {"Vzz_1e21_V_per_m2": 0.82, "asymmetry": 0.88, "Vzz_axis": "at 80° to its shortest bond (to Cs)", "isotope": "127I", "quadrupole_coupling_size_MHz": 13.6, "highest_NQR_line_MHz": 3.68}, "I2": {"Vzz_1e21_V_per_m2": -0.45, "asymmetry": 0.23, "Vzz_axis": "at 20° to its shortest bond (to Cs)", "isotope": "127I", "quadrupole_coupling_size_MHz": 7.57, "highest_NQR_line_MHz": 2.25}, "I3": {"Vzz_1e21_V_per_m2": -0.28, "asymmetry": 0.17, "Vzz_axis": "at 47° to its shortest bond (to Cs)", "isotope": "127I", "quadrupole_coupling_size_MHz": 4.67, "highest_NQR_line_MHz": 1.39}}}, "structure": {"cell": {"a": 9.386, "b": 16.24, "c": 9.382, "beta": 109.55}, "sites": [["Cs", "4i", 0.2545, 0, 0.7501], ["Cs", "8j", 0.2457, 0.336, 0.7461], ["I", "2a", 0, 0, 0], ["I", "4g", 0, 0.3299, 0], ["I", "4h", 0, 0.1658, 0.5]], "relaxed_in": "r²SCAN+rVV10", "starting_structure": "a calculated one from the Alexandria database"}, "ground_state": {"method": "r²SCAN+rVV10", "program": "dft", "energy_above_hull_meV_per_atom": 56, "magnetic_order": "ferromagnetic", "kind_of_order_is_decided_in_this_method": false}, "notes_on_the_results": {"notes": ["By Löwdin's projections, I1's p orbital along the axis of Vzz holds 1.80 electrons, and the two across it 1.80 each on average; I2's p orbital along the axis of Vzz holds 1.80 electrons, and the two across it 1.80 each on average; I3's p orbital along the axis of Vzz holds 1.80 electrons, and the two across it 1.80 each on average. These counts move charge from anions to cations, so they compare only between sites with like neighbours, and to about 0.03 electron. In our tests an imbalance of under 0.2 electron followed the gradient poorly.", "Where the asymmetry is near 1, Vzz's sign and axis say little.", "The remaining notes are on the crystal's structure and ground state.", "The magnetic order is undecided, since a rougher run with opposed spins, which are slight within the atomic spheres, ended near or below parallel spins and wasn't followed up.", "In r²SCAN+rVV10, a gap as narrow as this crystal's is often half the real one, or less."]}, "run_times": {"this_property": ["r²SCAN+rVV10 single point with electric field gradients (11 atoms, 63 k-points, spin-polarised): 60 s on 16 vCPUs (Intel Xeon).", "r²SCAN+rVV10 single point (11 atoms, 63 k-points, spin-polarised): 96 s on 16 vCPUs (Intel Xeon).", "Together these used 42 vCPU-minutes."]}}